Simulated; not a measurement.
{"formula": "IrTe2", "space_group": "P-3m1", "property": "Mössbauer parameters", "of": {"nucleus": "193Ir"}, "method": {"name": "r²SCAN+rVV10", "program": "dft", "known_error": "These runs use's own PAW data, which differ from the ground state's."}, "notes": ["Spin–orbit coupling is left out, which can move the gradients at and beside Ir and Te. In our tests it moved some heavy elements' by next to nothing, and Bi's in Bi₂Se₃ by over half.", "The remaining notes are on the crystal's structure and ground state.", "A real form can lie above another if it is made at high pressure or temperature. DFT can also misrank two forms, as r²SCAN puts rutile above anatase, and hcp Co above bcc."], "structure": {"cell": {"a": 3.942, "c": 5.427}, "sites": [["Ir", "1a", 0, 0, 0], ["Te", "2d", "1/3", "2/3", 0.2519]], "relaxed_in": "r²SCAN+rVV10", "starting_structure": "a calculated one from the Materials Project"}, "values": {"sites": {"Ir": {"isomer_shift_mm_per_s": -0.28, "quadrupole_splitting_mm_per_s": 0.84, "Vzz_1e21_V_per_m2": 5.45, "asymmetry": 0, "Vzz_axis": "along c"}}}, "ground_state": {"method": "r²SCAN+rVV10", "program": "dft", "energy_above_hull_meV_per_atom": 37, "magnetic_order": "none"}, "notes_on_the_results": {"notes": ["The parameters are for atoms at rest. Velocities are for the γ ray of 73 keV. The splitting has the sign of eQVzz, for the ground level's tabulated quadrupole moment Q of +751 mb (Stone, IAEA, INDC(NDS)-0833, 2021).", "By Löwdin's projections in the DFT code, Ir's d orbitals hold 8.14 electrons, and dxy + dx²−y² − (dxz + dyz)/2 − dz² is +0.01, with z along the axis of Vzz. These counts move charge from anions to cations, so they compare only between sites with like neighbours, and to about 0.03 electron. A positive imbalance makes Vzz more positive, but uneven p orbitals, which aren't counted, often outweigh it.", "The isomer shift is against Ir metal, from the density at the nucleus by a straight line that is fitted to the measured shifts of 7 sites. So few sites make the known error itself unsure, and five of them are complex ions, which we calculated in salts of our own choice.", "The remaining notes are on the crystal's structure and ground state.", "The crystal lies 37 meV per atom above another structure of this formula, one from the Materials Project in space group C2/m."]}, "run_times": {"this_property": ["r²SCAN+rVV10 single point with electric field gradients (3 atoms, 16,464 k-points): 3.1 min on 4 vCPUs (Intel Xeon).", "r²SCAN+rVV10 single point with electric field gradients on a coarser k-mesh as a check (3 atoms, 6,480 k-points): 63 s on 4 vCPUs (Intel Xeon).", "r²SCAN+rVV10 single point (3 atoms, 3,468 k-points): 16 s on 4 vCPUs (AMD EPYC).", "Together these used 18 vCPU-minutes."]}}